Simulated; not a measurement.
{"formula": "SrAlGeH", "space_group": "P3m1", "property": "dielectric response", "method": {"name": "r²SCAN perturbation theory, at 0 K", "program": "dft", "known_error": "In our tests against measurements, in r²SCAN, electronic permittivities of main-group and closed-shell compounds were typically 4% too high (65 crystals), and static ones under 20 were 4% off (85, mostly measured at room temperature)."}, "notes": ["In our tests on crystals that have gaps under 1.5 eV and no Pb or Bi, the electronic permittivity was up to 40% off.", "The indices and the reflectance, at normal incidence, hold well below the gap and above the vibrations, and the polarisability is by Clausius and Mossotti's relation. A single permittivity is a mean over directions, and the single index and the reflectance follow from the mean electronic permittivity. The principal indices are listed lowest first, and the birefringence is their spread.", "Tensors have x along a and y in the plane of a and b, and a Born tensor is that of the atom at its site's listed position, with a row for each direction of the field.", "The listed frequencies are harmonic, at Γ and transverse, with each degenerate set given once. Stability away from Γ wasn't calculated.", "The static permittivity is for a cell that keeps its shape, so it leaves out any part from a piezoelectric strain."], "caution": "Some of these results are doubtful; see the notes after them.", "values": {"static_permittivity": 17.6, "electronic_permittivity": 11.4, "ionic_permittivity": 6.17, "refractive_index": 3.37, "principal_refractive_indices": [3.092, 3.507, 3.507], "birefringence": 0.416, "reflectance_below_the_gap": 0.295, "electronic_polarisability_Å3_per_formula_unit": 14.4, "static_permittivity_tensor": [[17.6, 0, 0], [0, 17.6, 0], [0, 0, 17.4]], "electronic_permittivity_tensor": [[12.3, 0, 0], [0, 12.3, 0], [0, 0, 9.56]], "born_charges_e": [{"site": "Sr", "mean": 2.26, "tensor": [[2.06, 0, 0], [0, 2.06, 0], [0, 0, 2.65]]}, {"site": "Al", "mean": 1.81, "tensor": [[2.16, 0, 0], [0, 2.16, 0], [0, 0, 1.1]]}, {"site": "Ge", "mean": -2.59, "tensor": [[-2.86, 0, 0], [0, -2.86, 0], [0, 0, -2.04]]}, {"site": "H", "mean": -1.48, "tensor": [[-1.36, 0, 0], [0, -1.36, 0], [0, 0, -1.71]]}], "infrared_active_frequencies_cm-1": [121, 126, 237, 347, 825, 1303], "permittivity_that_each_adds": [2.23, 1.55, 0.01, 0.85, 1.17, 0.36], "other_optical_frequencies_cm-1": [], "highest_polar_longitudinal_frequency_cm-1": 1375}, "measured": ["The measured highest infrared-active phonon that isn't an LO mode is about 1250 cm⁻¹, by infrared and inelastic neutron spectroscopy (Kranak et al., Solid State Sciences, 2009).", "A measured frequency includes anharmonicity, which a harmonic one leaves out, and a mode that the measurement doesn't see can lie higher.", "Measured: highest zone-centre phonon 1220 cm⁻¹ (powder, FT-IR absorption in a KBr pellet)."], "structure": {"cell": {"a": 4.24, "c": 4.99}, "sites": [["Sr", "1a", 0, 0, 0], ["Al", "1b", "1/3", "2/3", 0.4578], ["Ge", "1c", "2/3", "1/3", 0.5601], ["H", "1b", "1/3", "2/3", 0.1111]], "relaxed_in": "r²SCAN", "starting_structure": "a calculated one from the Materials Project"}, "ground_state": {"method": "r²SCAN", "program": "dft", "energy_above_hull_meV_per_atom": 0, "magnetic_order": "none"}, "notes_on_the_results": {"notes": ["The k-mesh may be coarse for the vibrations. It wasn't refined further, since a small error in their forces would change the static permittivity by under 4%.", "Of the 6.17 that the ions add to the mean permittivity, 2.23 comes from the vibration at 121 cm⁻¹ (kinetic energy 55% Ge and 45% Sr), 1.55 from that at 126 cm⁻¹ (53% Sr and 38% Ge) and 1.17 from that at 825 cm⁻¹ (99% H). The polar vibrations' mean frequency, weighted by what each adds and taken over inverse squares, is 154 cm⁻¹.", "The lowest optical vibration's kinetic energy is 55% Ge and 45% Sr, and the highest one's 98% H.", "The remaining notes are on the crystal's structure and ground state.", "At its size, the gap in r²SCAN is typically 20 to 40% too narrow, by our tests, and can be under half the real one."]}, "run_times": {"this_property": ["r²SCAN DFPT Γ-point phonons, permittivity and Born charges with their ground state (4 atoms, 243 k-points, 10×10×10 k-mesh for the density and further k-points of its own for the field's response): 51 s on 4 vCPUs (AMD EPYC)."]}}